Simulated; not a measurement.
{"formula": "Y3Co7Si2", "space_group": "R-3m", "property": "magnetocrystalline anisotropy and orbital moments", "method": {"name": "r²SCAN with spin–orbit coupling, in the projected form, by second variation, summed by tetrahedra, without the spins' canting", "program": "dft", "known_error": "On 20 ferromagnetic metals in our tests, given their measured structures and orders, it had the measured easy direction for 16 and the anisotropy constant within a factor of two for 10, but another order can reverse its sign. r²SCAN has no unique form for spins that can tilt. On 60 random magnets with small cells, in the DFT code but with smearing, older PAW data and coarser k-meshes, the spin–orbit part in its multicollinear form, which we trust less, differed from the projected form's by a median of 21%, and had the other sign for 6."}, "notes": ["The anisotropy is for 0 K, and includes the dipolar energy. We haven't tested the orbital moments against measurements.", "The remaining notes are on the crystal's structure and ground state.", "r²SCAN puts the magnetic metals Cr, Fe and Co too low in energy beside many of their compounds, so one that has been made can seem unstable, most of all where that element is among its competing phases.", "r²SCAN can give a metal moments that are too large, or that the real one lacks, and can choose the wrong order."], "values": {"anisotropy_constant_MJ_per_m3": -0.5, "anisotropy_energy_meV_per_magnetic_atom": -0.078, "easy_plane_at_right_angles_to": "c", "direction_is_clear_of_the_k_point_error": true, "orbital_moments_μB": {"spins along c": {"Y2": -0.01, "Co1": 0.086, "Co2": 0.07}, "spins along a": {"Y2": -0.013, "Co1": 0.086, "Co2": 0.067}}}, "structure": {"cell": {"a": 5.136, "c": 22.945}, "sites": [["Y", "3a", 0, 0, 0], ["Y", "6c", 0, 0, 0.1411], ["Co", "3b", 0, 0, 0.5], ["Co", "18h", 0.1637, 0.8363, 0.4124], ["Si", "6c", 0, 0, 0.3306]], "relaxed_in": "r²SCAN", "starting_structure": "a calculated one from the Alexandria database"}, "ground_state": {"method": "r²SCAN", "program": "dft", "energy_above_hull_meV_per_atom": 88, "magnetic_order": "antiferromagnetic"}, "notes_on_the_results": {"notes": ["In the calculated order, spins are parallel out to 2.61 Å, and opposed in all of the Co2–Co2 pairs at 3.63 Å and in none at 4.28 Å. An element's sites are numbered as they come in the structure. The real crystal's pattern can be another.", "Spin–orbit coupling is added to the collinear state by second variation. In r²SCAN the spin moments within atomic spheres are Y2 ±0.23, Co1 ±1.85, Co2 ±1.28 μB.", "The spins lie in the plane at right angles to c. Along c they cost 0.078 meV per magnetic atom more, so K = −0.50 MJ/m³.", "In meV per magnetic atom, the energy along a less that along c is made of −0.060 from spin–orbit coupling in second variation with smearing, +0.000 from removing the smearing and −0.017 from the dipolar fields between the atoms (without a sample's shape). Half the change in each element's spin–orbit energy is Y +0.008, Co −0.068, Si +0.000. That splits what two elements cause together equally between them, and would add up to the first part if second order were exact.", "Orbital moments are means over a site's atoms, projected on orthogonalised (Löwdin) atomic orbitals, in second variation, and positive where parallel to the atom's spin.", "The dipolar part is summed over the spin density of the run without spin–orbit coupling. It leaves out each atom's field on itself, taking an atom to be all the points that lie nearest to it.", "In its projected form, r²SCAN sees the spin density only along the direction that is being tested, so a tilt of the spins away from that direction has no exchange field. Symmetry lets the spins cant when they lie along some of these directions. The projected form leaves out the energy of that canting, which can exceed the whole anisotropy, and reverse its sign.", "The finest k-mesh has 968 points. The directions' energies are summed on it by tetrahedra, which have no smearing but converge more slowly with the k-mesh. The density, the spin and orbital moments and the elements' shares have a Gaussian smearing of 0.1 eV. The PAW data and the cutoff, of 561 eV, are the defaults of the DFT code."]}, "run_times": {"this_property": ["r²SCAN single point (24 atoms, 121 k-points, spin-polarised): 2.0 min on 8 vCPUs (Intel Xeon).", "NumPy and SciPy, dipolar sum over the spin density: 22 s on 8 vCPUs (Intel Xeon).", "r²SCAN single point with force-theorem magnetic anisotropy, continued from the converged state, 2 runs (24 atoms, 121 k-points, spin-polarised): 3.1 min and 11 min (968-point k-mesh for the non-self-consistent bands) on 8 vCPUs (Intel Xeon).", "Together these used 2.2 vCPU-hours."]}}